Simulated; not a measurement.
{"property": "adsorption energy beyond DFT", "adsorbate": "SiMe3(NMe2)", "adsorbate_name": "(dimethylamino)trimethylsilane", "adsorbate_formula": "C5H15NSi", "surface": "bare anatase TiO₂(101)", "series": ["Adsorption of trimethylsilyl compounds, Me3SiX, on bare anatase TiO₂(101), changing the group X", "Adsorption of SiMe3(NMe2) on bare oxides, changing the oxide", "Adsorption of SiMe3(NMe2) on bare TiO₂ and SrTiO₃, changing the form and face"], "definition": "The energy of the slab with one adsorbate, less those of the relaxed clean slab and the free adsorbate, so that a negative one means binding. It has no zero-point, thermal or spin–orbit term.", "slab": "The slab was cut from the bulk crystal, with 4 corrugated layers, of which the lowest is held. Its back is bare and relaxed. Its cell has 96 O and 48 Ti, and one adsorbate on one side, which is 0.86 per nm².", "structures": "A value beyond DFT is from single points on r²SCAN+rVV10's lattice and structures, and not at its own minimum. The structure with the adsorbate is the lowest found in which it stays whole, from poses that learned potentials proposed. Its N is bonded to 1 Ti of the surface.", "methods": {"RPA": "Exact exchange and the RPA's correlation on PBEsol's orbitals, with PAW, cutoffs of 570 eV for the orbitals and 200 eV for the response, and the DFT code's own corrections for that cutoff and for the mesh. It takes the whole slab, without spin, in a cell 28 Å high, with the Γ point, and the free adsorbate in a box. rSE adds renormalised single excitations.", "the functionals": "Plane-wave PAW DFT, with a dipole correction and Gaussian smearing of 0.01 eV, extrapolated to none. r²SCAN+rVV10 relaxed the slabs at a cutoff of 570 eV with the Γ point. rev-vdW-DF2, RPBE-D3, HSE06-D3 and ωB97M-V are self-consistent single points on those structures, at 510 eV (570 for ωB97M-V). D3 is the dftd3 library's, with zero damping for RPBE and Becke–Johnson damping for HSE06. The free adsorbate is in a box, at Γ, relaxed from a conformer that the learned potential OrbMol chose. The DFT code's cutoffs are the middle of a smooth edge, and its single points have its search for lower electronic states. The slab's runs have no spin, and that with the adsorbate was tested for a magnetic state."}, "known_errors": {"beyond DFT": "This sort of face and adsorbate is unchecked against measurements. Against 13 measured energies of small molecules on bare TiO₂, RPA+rSE erred by 0.23 eV (29%) on average, nearly all by binding too strongly, which missed our marks; RPA erred by 0.06 eV (8%) on average, which met our marks; r²SCAN+rVV10 erred by 0.14 eV (18%) in the same cases. rSE can overshoot in bonds to a metal with an empty d shell. In 76 adsorptions on covalent faces, mostly weak ones (with a median of 0.4 eV), correcting a cluster to CCSD(T) moved RPA+rSE by 0.03 eV (6%) on average, and the RPA alone lay 0.09 eV (17%) from the result. In tests of convergence alone, a finer mesh or a higher response cutoff moved the RPA by 0.01 eV (1%) on average.", "the functionals": "Against 25 measured energies of small molecules on bare MgO, TiO₂ and ZnO, r²SCAN+rVV10 passed our check. It missed them by 0.12 eV on average (20% of their mean), always binding too strongly, and changes between like cases by 0.08 eV (23%). The other methods' errors in the energies were 9% in rev-vdW-DF2, 17% in RPBE-D3, 24% in HSE06-D3 and 19% in ωB97M-V. None of those adsorbates had Si, so this case counts as unchecked. In 76 adsorptions of molecules on silicon and, less often, its oxide and nitride, mostly weak ones, the mean differences from our values corrected to CCSD(T) were 8% (0.05 eV) for r²SCAN+rVV10, 10% for rev-vdW-DF2, 12% for ωB97M-V, 15% for RPBE-D3 and 17% for HSE06-D3. In 70 random cases, two searches that were at least as thorough as this one differed by over 0.05 eV in five (by up to 1.2 eV, or about 50%), and in a sixth only one of them found a minimum with the molecule whole. So a lower structure is missed in a few per cent or more. In 25 cases, 1.3 to 2 times the area moved the energy by 0.02 eV on average (1%), and 0.19 at most. In 27 cases on nine crystalline faces, a slab half as thick again moved it by 0.01 eV on average (1%) and 0.08 at most, but on rutile TiO₂(110) the thickness moved it by up to 0.3 eV (12%)."}, "adsorption_energy_eV": {"RPA+rSE": -1.5, "RPA": -1.04, "r²SCAN+rVV10": -1.25, "rev-vdW-DF2": -1.02, "RPBE-D3": -1.19, "HSE06-D3": -1.37, "ωB97M-V": -1.32}, "agreement": "All the methods agree on the sign.", "parts_of_RPA+rSE_eV": {"without_correlation": 0.7, "RPA_correlation": -1.74, "single_excitations": -0.46}, "structure": {"about": "In Å, from the slab's nearest atom, with z along the outward normal.", "cell_ang": [[11.325, 0.0, 0.0], [0.0, 10.247, 0.0], [0.0, 0.0, 34.0]], "adsorbate": ["Si -3.44 3.62 2.66", "C -3.70 5.45 2.45", "H -3.94 5.72 1.42", "H -4.54 5.75 3.08", "H -2.82 6.02 2.76", "C -4.97 2.63 2.18", "H -5.73 3.30 1.77", "H -5.41 2.18 3.07", "H -4.78 1.82 1.48", "C -3.15 3.32 4.49", "H -2.99 2.27 4.74", "H -4.06 3.63 5.01", "H -2.33 3.91 4.90", "C -0.78 3.73 2.30", "N -1.98 3.04 1.74", "C -1.80 1.59 1.99", "H -0.85 4.80 2.13", "H 0.11 3.36 1.79", "H -0.67 3.52 3.37", "H -2.63 1.03 1.56", "H -1.74 1.38 3.06", "H -0.88 1.25 1.53"], "nearest_atoms_of_the_slab": ["O 0.00 0.00 0.00", "O -3.86 0.01 0.01", "O -1.90 5.21 0.08", "O -5.75 5.13 0.02", "Ti -1.95 3.52 -0.60", "O -0.03 3.00 -0.59", "O -3.84 3.03 -0.62", "Ti -5.73 3.52 -0.84", "O -3.83 6.69 -1.36", "O 1.83 5.12 0.04", "O -1.94 1.58 -1.33", "O -7.61 3.00 -0.60", "O -5.71 1.57 -1.40", "Ti -0.05 1.19 -1.42", "Ti -3.81 1.19 -1.42", "Ti 1.84 3.52 -0.84", "Ti -5.72 6.30 -1.39", "Ti -1.94 6.28 -1.39", "O -5.72 8.14 -0.63", "O -7.60 0.00 0.02", "Ti -3.82 8.65 -0.86", "O -1.94 8.17 -0.62", "Ti -0.06 -1.60 -0.87"]}, "run_times": ["the RPA on PBEsol's orbitals, in the DFT code, 2 runs (144 to 166 atoms): 79 to 86 s each on one H200.", "the RPA on PBEsol's orbitals, for the free adsorbate, in the DFT code (22 atoms): 42 s on one H200."]}